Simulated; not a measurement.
{"formula": "Co2N", "space_group": "Cmmm", "property": "magnetic ordering temperature, exchange couplings and magnons", "method": {"name": "r²SCAN linear response, with a classical Monte Carlo", "program": "The DFT code and UppASD 6.0.2"}, "notes": ["The spins are turned slightly, with all the electrons free to relax, and the energy is mapped on E = −Σ J e·e over pairs of unit vectors, so a positive J favours parallel spins.", "The response is on a k-mesh of 1,728 points, with 72 empty bands and a smearing of 0.1 eV.", "The Curie–Weiss temperature is much rougher than an ordering temperature, and can have the wrong sign where couplings compete.", "A coupling's neighbours are the number of such pairs that an atom of its first site has, on average.", "An element's sites are numbered as they come in the structure.", "The remaining notes are on the crystal's structure and ground state.", "A real form can lie above another if it is made at high pressure or temperature. DFT can also misrank two forms, as r²SCAN puts rutile above anatase, and hcp Co above bcc.", "r²SCAN can give a metal moments that are too large, or that the real one lacks, and can choose the wrong order.", "r²SCAN puts the magnetic metals Cr, Fe and Co too low in energy beside many of their compounds, so this crystal's energy above the hull may be too high."], "caution": "Some of these results are doubtful; see the notes after them.", "values": {"neel_temperature_K": 639, "mean_field_temperature_K": 789, "curie_weiss_temperature_K": -404, "model_keeps_the_order": true, "magnon_bandwidth_meV": 346, "fastest_magnon_speed_km_per_s": 93, "mean_spins_with_what_they_induce_μB": {"Co2": 1.53}, "chief_couplings": [{"pair": "Co2–Co2", "distance_Å": 2.8, "neighbours": 2, "spins": "parallel", "J_meV": 4.1}, {"pair": "Co2–Co2", "distance_Å": 2.8, "neighbours": 1, "spins": "opposed", "J_meV": -3.2}, {"pair": "Co2–Co2", "distance_Å": 3.1, "neighbours": 2, "spins": "opposed", "J_meV": -17.6}, {"pair": "Co2–Co2", "distance_Å": 3.75, "neighbours": 1, "spins": "opposed", "J_meV": -37.2}, {"pair": "Co2–Co2", "distance_Å": 3.95, "neighbours": 2, "spins": "opposed", "J_meV": -32.9}, {"pair": "Co2–Co2", "distance_Å": 4.18, "neighbours": 4, "spins": "opposed", "J_meV": -2.1}, {"pair": "Co2–Co2", "distance_Å": 4.68, "neighbours": 2, "spins": "opposed", "J_meV": -3.1}, {"pair": "Co2–Co2", "distance_Å": 5.28, "neighbours": 8, "spins": "parallel", "J_meV": 6.2}]}, "structure": {"cell": {"a": 6.13, "b": 6.546, "c": 2.795}, "sites": [["Co", "4g", 0.2942, 0, 0], ["Co", "4j", 0, 0.2135, 0.5], ["N", "2a", 0, 0, 0], ["N", "2c", 0.5, 0, 0.5]], "relaxed_in": "r²SCAN", "starting_structure": "a calculated one from the Open Quantum Materials Database"}, "ground_state": {"method": "r²SCAN", "program": "dft", "energy_above_hull_meV_per_atom": 204, "magnetic_order": "antiferromagnetic"}, "notes_on_the_results": {"notes": ["With all its spins parallel, the crystal lies 55 meV per spin above this order in r²SCAN, which is far less than in the model. So its spins don't follow the model, and none of these values can be relied on.", "In this calculation it is a metal.", "All of one atom's couplings add up to: Co2 +204 meV. In such a sum each counts as positive where it favours this order. The model fades them out between 7 and 14 Å, and each sum is of the faded ones, though the chief couplings are given whole. In the model, parallel spins lie 154 meV per spin above this order, with the structure held.", "In the model this order is stable against every small turn, so no spiral, canting or other order lies lower.", "The magnons are from linear spin-wave theory without anisotropy. The higher magnons would be broadened by the electrons' spin flips.", "The remaining notes are on the crystal's structure and ground state.", "The crystal's relaxation began in space group P4_2/mnm with 6 atoms in the primitive cell, and didn't keep that symmetry.", "Another structure of this formula, a measured one (COD 1528414) in space group Pnnm, lies 7 meV per atom below the crystal."]}, "run_times": {"this_property": ["r²SCAN single point (6 atoms, 252 k-points, spin-polarised, light settings): 13 s on 4 vCPUs (AMD EPYC).", "r²SCAN single point with exchange couplings (6 atoms, 1,728 k-points, spin-polarised): 24 min on 16 vCPUs (AMD EPYC).", "UppASD, classical Heisenberg Monte Carlo temperature scan with the model's ground state and spin waves (2 spins and 410 couplings per cell, supercells of some thousands of spins): 45 s on 16 vCPUs (AMD EPYC).", "Together these used 6.5 vCPU-hours."]}}